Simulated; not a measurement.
{"formula": "Ho(IO3)3", "space_group": "P2_1/c", "property": "Bader charges", "method": {"name": "r²SCAN, with Bader's analysis of the density", "program": "our DFT code", "known_error": "In our tests on ten compounds of lanthanides with 4f in the core, our DFT code's charge on the lanthanide was 0.03 to 0.08 e higher than VASP's, and no other element's differed by more."}, "notes": ["Sites are numbered by element in the order of the structure's list, and are given only where an element's atoms differ by 0.05 e or more.", "A Bader charge is not an oxidation state: in a salt it's usually smaller, and in an alloy it also counts how the atoms share the space.", "Our own script averages the atoms' charges, and gives any maximum of the density on a bond between two like atoms of a non-metal or metalloid to those atoms.", "The values leave out spin–orbit coupling.", "The remaining notes are on the crystal's structure and ground state.", "Ho is calculated as trivalent, with its 4f electrons held in the core, so their moment and levels are left out. Its PAW file is pslibrary's, regenerated with an added f projector that was set by agreement with VASP.", "The gap in r²SCAN is usually too narrow, but the 4f levels that are left out, above all Pr's and Tb's, can really lie inside a wide gap, and make the real one narrower still.", "The ground state's values with spin–orbit coupling are our DFT code's without it, plus the changes that VASP finds in r²SCAN, since our DFT code can't add it with our PAW files that hold 4f electrons in the core."], "values": {"mean_charges_e": {"Ho": 2.32, "I": 2.73, "O": -1.17}, "charges_of_unlike_sites_e": {"I1": 2.75, "I2": 2.75, "I3": 2.69, "O1": -1.18, "O2": -1.19, "O3": -1.17, "O4": -1.22, "O5": -1.15, "O6": -1.14, "O7": -1.12, "O8": -1.15, "O9": -1.19}, "mean_basin_volumes_Å3": {"Ho": 12.8, "I": 16.4, "O": 15.0}}, "structure": {"cell": {"a": 8.698, "b": 6.042, "c": 16.478, "beta": 114.65}, "sites": [["Ho", "4e", 0.1477, 0.2119, 0.1048], ["I", "4e", 0.0766, 0.1883, 0.358], ["I", "4e", 0.3544, 0.6497, 0.5206], ["I", "4e", 0.4183, 0.5981, 0.8012], ["O", "4e", 0.0572, 0.0546, 0.6849], ["O", "4e", 0.0913, 0.6047, 0.6687], ["O", "4e", 0.1232, 0.1324, 0.4733], ["O", "4e", 0.1255, 0.6309, 0.4871], ["O", "4e", 0.3423, 0.1746, 0.256], ["O", "4e", 0.3448, 0.5852, 0.8895], ["O", "4e", 0.3517, 0.0638, 0.9405], ["O", "4e", 0.3621, 0.0138, 0.6372], ["O", "4e", 0.3905, 0.026, 0.1171]], "relaxed_in": "r²SCAN", "starting_structure": "a calculated one from the Materials Project"}, "ground_state": {"method": "r²SCAN", "program": "our DFT code", "energy_above_hull_meV_per_atom": 0, "magnetic_order_without_4f_moments": "none"}, "run_times": {"this_property": ["Our DFT code, r²SCAN single point with Bader charges (52 atoms, 48 k-points): 49 s on 16 vCPUs (AMD EPYC)."]}}